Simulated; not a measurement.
{"formula": "Mg2Ni12P7", "space_group": "P-3", "property": "electric field gradients and quadrupole couplings", "method": {"name": "r²SCAN", "program": "our DFT code", "known_error": "In our tests on 74 crystals, 83 quadrupole couplings of various elements lay typically 10% from the measured ones, and within 25% four times in five, though small ones can be far off."}, "notes": ["The gradients are for atoms at rest. Vzz is the tensor's principal value of largest size. A coupling is the size of eQVzz/h, for the isotope's tabulated quadrupole moment Q (Stone, IAEA, INDC(NDS)-0833, 2021). A site's number counts its element's sites in the structure's order."], "caution": "Some of these results are doubtful; see the notes after them.", "values": {"sites": {"Mg": {"Vzz_1e21_V_per_m2": -0.34, "asymmetry": 0.0, "Vzz_axis": "along c", "isotope": "25Mg", "quadrupole_coupling_size_MHz": 1.65, "highest_NQR_line_MHz": 0.495}, "Ni1": {"Vzz_1e21_V_per_m2": 1.48, "asymmetry": 0.37, "isotope": "61Ni", "quadrupole_coupling_size_MHz": 5.78, "highest_NQR_line_MHz": 2.95}, "Ni2": {"Vzz_1e21_V_per_m2": 1.4, "asymmetry": 0.95, "isotope": "61Ni", "quadrupole_coupling_size_MHz": 5.48, "highest_NQR_line_MHz": 3.13}, "P1": {"Vzz_1e21_V_per_m2": 5.3, "asymmetry": 0.0}, "P2": {"Vzz_1e21_V_per_m2": -1.78, "asymmetry": 0.58}}}, "structure": {"cell": {"a": 9.024, "c": 3.522}, "sites": [["Mg", "2d", "1/3", "2/3", 0.2476], ["Ni", "6g", 0.0635, 0.4402, 0.7478], ["Ni", "6g", 0.1142, 0.2579, 0.2522], ["P", "1a", 0, 0, 0], ["P", "6g", 0.118, 0.7059, 0.7493]], "relaxed_in": "r²SCAN", "starting_structure": "a calculated one from the Alexandria database"}, "ground_state": {"method": "r²SCAN", "program": "our DFT code", "energy_above_hull_meV_per_atom": 10, "magnetic_order": "none"}, "notes_on_the_results": {"notes": ["The gradient at Ni1 and Ni2 is less sure than the known error says. In our repeats of gradients over 0.3 × 10²¹ V/m² that passed our other checks, our DFT code's and VASP's sizes differed by over a quarter at 17 of 48 sites of Ni and 12 of 44 of Ir, against 4% of all others.", "At Ni1, Ni2, P1 and P2, a coarser mesh of k-points may change the gradient by up to a quarter, or by 0.04 × 10²¹ V/m² where it is small.", "Where the asymmetry is near 1, Vzz's sign and axis say little.", "The remaining notes are on the crystal's structure and ground state.", "The crystal lies 10 meV per atom above another structure of this formula, one built by analogy with a form of Mg₂Co₁₂P₇, in space group P-6."]}, "run_times": {"this_property": ["Our DFT code, r²SCAN single point with electric field gradients, 2 runs (21 atoms): 27 s (375 k-points) and 50 s (768 k-points) on 16 vCPUs (Intel Xeon)."]}}